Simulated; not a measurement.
{"formula": "ZnAl2SeS3", "space_group": "P1", "property": "dielectric response", "method": {"name": "r²SCAN perturbation theory, at 0 K", "program": "dft", "known_error": "In our tests against measurements, in r²SCAN, electronic permittivities of main-group and closed-shell compounds were typically 4% too high (65 crystals), and static ones under 20 were 4% off (85, mostly measured at room temperature)."}, "notes": ["The indices and the reflectance, at normal incidence, hold well below the gap and above the vibrations, and the polarisability is by Clausius and Mossotti's relation. A single permittivity is a mean over directions, and the single index and the reflectance follow from the mean electronic permittivity. The principal indices are listed lowest first, and the birefringence is their spread.", "Tensors have x along a and y in the plane of a and b, and a Born tensor is that of the atom at its site's listed position, with a row for each direction of the field. An element's sites are numbered in the structure's order.", "The listed frequencies are harmonic, at Γ and transverse, with each degenerate set given once. Stability away from Γ wasn't calculated.", "The static permittivity is for a cell that keeps its shape, so it leaves out any part from a piezoelectric strain.", "The remaining notes are on the crystal's structure and ground state.", "The gap in r²SCAN is typically 20 to 30% too narrow, by our tests."], "caution": "Some of these results are doubtful; see the notes after them.", "structure": {"cell": {"a": 5.372, "b": 5.39, "c": 6.426, "alpha": 113.88, "beta": 114.01, "gamma": 90.69}, "sites": [["Zn", "1a", 0, 0, 0], ["Al", "1a", 0.5086, 0.491, 0.0001], ["Al", "1a", 0.7641, 0.2562, 0.5094], ["Se", "1a", 0.3849, 0.8654, 0.2738], ["S", "1a", 0.1333, 0.1308, 0.7469], ["S", "1a", 0.6261, 0.6108, 0.747], ["S", "1a", 0.875, 0.3784, 0.2555]], "relaxed_in": "r²SCAN", "starting_structure": "a calculated one from the Open Quantum Materials Database"}, "values": {"static_permittivity": 7.69, "electronic_permittivity": 4.96, "ionic_permittivity": 2.73, "refractive_index": 2.23, "principal_refractive_indices": [2.219, 2.226, 2.235], "birefringence": 0.016, "reflectance_below_the_gap": 0.145, "electronic_polarisability_Å3_per_formula_unit": 20.6, "static_permittivity_tensor": [[7.67, -0.11, 0.11], [-0.11, 7.66, 0.15], [0.11, 0.15, 7.72]], "electronic_permittivity_tensor": [[4.96, -0.03, 0], [-0.03, 4.96, 0.01], [0, 0.01, 4.96]], "born_charges_e": [{"site": "Zn", "mean": 2.0, "tensor": [[2.11, -0.23, 0.04], [0.18, 2.16, -0.02], [0.04, -0.04, 1.74]]}, {"site": "Al1", "mean": 2.56, "tensor": [[2.71, 0.35, -0.02], [-0.39, 2.65, 0.03], [-0.04, 0.04, 2.31]]}, {"site": "Al2", "mean": 2.56, "tensor": [[2.29, 0, 0], [0.01, 2.29, 0], [0.04, 0.04, 3.08]]}, {"site": "Se", "mean": -1.55, "tensor": [[-1.49, 0.32, -0.3], [0.4, -1.63, -0.48], [-0.33, -0.42, -1.54]]}, {"site": "S1", "mean": -1.85, "tensor": [[-1.92, -0.38, -0.52], [-0.31, -1.76, 0.23], [-0.49, 0.3, -1.87]]}, {"site": "S2", "mean": -1.85, "tensor": [[-1.9, -0.4, 0.48], [-0.3, -1.79, -0.3], [0.47, -0.38, -1.87]]}, {"site": "S3", "mean": -1.87, "tensor": [[-1.81, 0.33, 0.32], [0.42, -1.94, 0.54], [0.31, 0.45, -1.85]]}], "infrared_active_frequencies_cm-1": [102, 115, 122, 162, 172, 192, 209, 221, 266, 283, 308, 313, 390, 393, 420, 434, 437, 440], "permittivity_that_each_adds": [0.17, 0.19, 0.04, 0.05, 0.05, 0.11, 0.12, 0.16, 0.16, 0.06, 0.15, 0.09, 0.15, 0.28, 0.28, 0.21, 0.15, 0.3], "other_optical_frequencies_cm-1": [], "highest_polar_longitudinal_frequency_cm-1": 495}, "ground_state": {"method": "r²SCAN", "program": "dft", "energy_above_hull_meV_per_atom": 8, "magnetic_order": "none"}, "notes_on_the_results": {"notes": ["The k-mesh may be coarse for the vibrations. It wasn't refined further, since a small error in their forces would change the static permittivity by under 4%.", "Of the 2.73 that the ions add to the mean permittivity, 0.30 comes from the vibration at 440 cm⁻¹ (kinetic energy 62% Al and 38% S), 0.28 from that at 420 cm⁻¹ (59% Al and 41% S) and 0.28 from that at 393 cm⁻¹ (59% S and 39% Al). The lowest vibration that adds 0.1 or more is at 102 cm⁻¹ (39% Zn, 36% Se and 18% S), and adds 0.17. The polar vibrations' mean frequency, weighted by what each adds and taken over inverse squares, is 214 cm⁻¹.", "The lowest optical vibration's kinetic energy is 39% Zn, 36% Se and 18% S, and the highest one's 62% Al and 38% S."]}, "run_times": {"this_property": ["r²SCAN DFPT Γ-point phonons, permittivity and Born charges with their ground state (7 atoms, 72 k-points, further k-points of its own for the field's response): 20 s on 16 vCPUs (AMD EPYC)."]}}